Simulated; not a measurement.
{"formula": "Cs2LiCr3F12", "space_group": "R-3m", "property": "band gap and magnetic moments under pressure", "method": {"name": "r²SCAN+U (U = 1 eV on Cr), from cells of slightly less and more volume with the shape and atoms relaxed, at 0 K", "program": "dft", "known_error": "In our tests of r²SCAN on nine mostly stiff crystals without moments, the gap's dE/d ln V was on average 1.0 eV from the measured one and its dE/dP 7 meV per GPa, though a soft crystal's error per GPa can be many times that, and those tests say nothing of a magnet's slopes."}, "notes": ["The remaining notes are on the crystal's structure and ground state.", "In our tests on five chlorides and bromides, the gap in r²SCAN with a U was up to 1.5 eV too narrow. We have tested no fluoride, whose gap may be several eV too narrow.", "r²SCAN+U can choose the wrong magnetic order, or give one to a crystal that really has none."], "caution": "The crystal's structure or ground state is in some doubt; see the notes after the results.", "structure": {"cell": {"a": 7.234, "c": 17.83}, "sites": [["Cs", "6c", 0, 0, 0.3691], ["Li", "3a", 0, 0, 0], ["Cr", "9d", 0.5, 0, 0.5], ["F", "18h", 0.129, 0.871, 0.1869], ["F", "18h", 0.1342, 0.8658, 0.9356]], "relaxed_in": "r²SCAN+U (U = 1 eV on Cr)", "starting_structure": "a calculated one from the Materials Project"}, "values": {"gap_slope_with_pressure_meV_per_GPa": 33.9, "gap_slope_with_log_volume_eV": -1.67, "least_direct_gap_slope_with_log_volume_eV": -1.67, "log_moment_slope_with_log_volume": 0.02, "hydrostatic_bulk_modulus_GPa": 49.3}, "ground_state": {"method": "r²SCAN+U", "program": "dft", "energy_above_hull_meV_per_atom": 0, "band_gap_eV": 3.07, "magnetic_order": "ferromagnetic", "kind_of_order_is_decided_in_this_method": false}, "notes_on_the_results": {"notes": ["With 2% less and more volume (steps of 0.02 in ln V), and the shape and atoms relaxed, in the same magnetic order, the pressure changes by +1.04 and −0.93 GPa, which is a bulk modulus of 49.3 GPa. Each 1% of volume changes a by 0.26% and c by 0.49%.", "The r²SCAN+U gap changes by +33 meV when squeezed and by −33 meV when stretched, so dE/d ln V is −1.67 eV and dE/dP is 33.9 meV per GPa.", "The gap stays direct, so the least direct gap has nearly the same slope.", "The integral of the spin density's size, which is 0.52 μB per atom, changes by −0.04% when squeezed and by +0.04% when stretched, so d ln m/d ln V is 0.02. The net moment doesn't change.", "The remaining notes are on the crystal's structure and ground state.", "The magnetic order is undecided, since the lowest states are too close to rank with confidence."]}, "run_times": {"this_property": ["r²SCAN+U relaxation in a fixed cell, 5 runs (18 atoms, 5×5×5 k-mesh, spin-polarised): from 11 s (1 step) to 33 s (4 steps) on 16 vCPUs (Intel Xeon), summing to 1.7 min.", "r²SCAN+U single point with band energies, 3 runs (18 atoms, 5×5×5 k-mesh, bands at 15 k-points, spin-polarised): 13 to 23 s each on 16 vCPUs (Intel Xeon), summing to 51 s.", "Together these used 41 vCPU-minutes."]}}